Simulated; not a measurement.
{"formula": "MoFeB", "space_group": "Pnma", "property": "electric field gradients and quadrupole couplings", "method": {"name": "r²SCAN", "program": "dft", "known_error": "In our tests on 74 crystals, none a known magnet or with a U, 83 quadrupole couplings lay typically 10% from the measured ones, but small ones can be far off, and in four salts with nearly degenerate d orbitals Fe's Mössbauer splittings were mostly 1.6 to 3 times too large."}, "notes": ["The gradients are for atoms at rest. Vzz is the tensor's principal value of largest size. A coupling is the size of eQVzz/h, for the isotope's tabulated quadrupole moment Q (Stone, IAEA, INDC(NDS)-0833, 2021).", "The remaining notes are on the crystal's structure and ground state.", "r²SCAN puts the magnetic metals Cr, Fe and Co too low in energy beside many of their compounds, so one that has been made can seem unstable, most of all where that element is among its competing phases.", "r²SCAN can give a metal moments that are too large, or that the real one lacks, and can choose the wrong order."], "caution": "Some of these results are doubtful; see the notes after them.", "values": {"sites": {"Mo": {"Vzz_1e21_V_per_m2": 2.8, "asymmetry": 0.69, "isotope": "95Mo", "quadrupole_coupling_size_MHz": 1.49, "highest_NQR_line_MHz": 0.414}, "Fe": {"Vzz_1e21_V_per_m2": -0.89, "asymmetry": 0.53}, "B": {"Vzz_1e21_V_per_m2": -0.14, "asymmetry": 0.14, "isotope": "11B", "quadrupole_coupling_size_MHz": 0.134, "highest_NQR_line_MHz": 0.067}}}, "structure": {"cell": {"a": 5.832, "b": 3.123, "c": 6.916}, "sites": [["Mo", "4c", 0.0316, 0.25, 0.1676], ["Fe", "4c", 0.1401, 0.25, 0.5572], ["B", "4c", 0.264, 0.25, 0.8643]], "relaxed_in": "r²SCAN", "starting_structure": "a calculated one, made by putting other elements into a structure from the Materials Project or the Crystallography Open Database and relaxing it with the learned potential PET-OMat"}, "ground_state": {"method": "r²SCAN", "program": "dft", "energy_above_hull_meV_per_atom": 44, "magnetic_order": "antiferromagnetic"}, "notes_on_the_results": {"notes": ["Among the atoms of B, Vzz lies along 2 different directions.", "By Löwdin's projections, B's p orbital along the axis of Vzz holds 0.93 electrons, and the two across it 0.95 each on average. These counts move charge from anions to cations, so they compare only between sites with like neighbours, and to about 0.03 electron. In our tests an imbalance of under 0.2 electron followed the gradient poorly.", "At Mo and Fe, a coarser mesh of k-points may change the gradient by up to a quarter, or by 0.04 × 10²¹ V/m² where it is small.", "The gradients are those of the magnetic state, whose order, uneven filling of the orbitals or slight distortion can give a site a gradient or an asymmetry that the structure's symmetry forbids. Where it makes a site's atoms differ, the largest is given. Vzz runs from −0.137 to +0.128 at B, from +1.73 to +2.80 at Mo and from −0.89 to +0.88 at Fe. An NQR line leaves out the hyperfine field of that order, which would split it.", "The remaining notes are on the crystal's structure and ground state.", "In its magnetic order, a distortion strains the crystal by up to 0.4% and shifts atoms by up to 0.02 Å, which is averaged out in the structure that is given."]}, "run_times": {"this_property": ["r²SCAN single point with electric field gradients, 2 runs (24 atoms, spin-polarised): 75 s (336 k-points) and 1.8 min (720 k-points) on 16 vCPUs (AMD EPYC).", "r²SCAN single point (24 atoms, 396 k-points, spin-polarised): 93 s on 16 vCPUs (AMD EPYC).", "Together these used 73 vCPU-minutes."]}}